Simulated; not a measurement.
{"material": "amorphous Zn₆₂In₂₄Ga₁₄ oxide", "nominal_atomic_percent": {"Ga": 6.39, "In": 10.96, "O": 54.34, "Zn": 28.31}, "how_its_cells_were_made": "The learned potential PET-MAD-S 1.6 cooled 6 melts of about 102 atoms (starting temperature 2700 to 3800 K) at 59 to 83 K/ps, with its pressure corrected to DFT's, to 45% of their starting temperature, and then to 300 K in a few ps. VASP, in r²SCAN+rVV10 without spin, then relaxed each glass's atoms and volume at 0 K. Springs kept the hot anions from pairing. So fast a quench leaves more disorder than a real glass has, and the composition may really crystallise or unmix.", "cell": "Number 1 of 6. One cell's values scatter about the glass's.", "atoms_in_the_cell": {"Ga": 7, "In": 11, "O": 56, "Zn": 29}, "structure": {"method": "A learned potential's quench, last relaxed in r²SCAN+rVV10 by our DFT code.", "cubic_cell_side_angstrom": 10.796, "positions_angstrom": {"Ga": [[0.98, 3.32, 1.55], [3.98, 9.16, 8.58], [2.86, 6.58, 2.8], [3.99, 3.13, 2.13], [0.27, 0.82, 8.06], [3.72, 0.51, 3.53], [1.2, 3.85, 8.4]], "In": [[0.66, 2.67, 5.11], [9.83, 5.56, 10.35], [6.21, 6.99, 6.56], [7.0, 3.65, 1.73], [6.69, 10.67, 1.67], [7.02, 4.9, 9.33], [8.88, 1.86, 10.65], [10.23, 5.45, 2.99], [8.11, 2.37, 7.03], [3.74, 9.19, 1.24], [2.65, 0.95, 10.4]], "O": [[10.26, 4.38, 8.7], [7.3, 9.57, 3.47], [0.14, 7.42, 10.46], [1.95, 10.42, 1.01], [0.74, 3.8, 3.35], [6.32, 8.68, 0.95], [4.71, 5.48, 6.9], [10.07, 6.02, 5.03], [6.63, 6.29, 4.56], [3.79, 10.43, 7.29], [7.75, 5.72, 7.52], [5.11, 8.54, 5.59], [2.57, 2.85, 0.75], [3.97, 2.04, 9.12], [3.72, 5.03, 2.22], [4.17, 7.98, 3.02], [8.28, 3.88, 10.78], [7.86, 1.61, 1.87], [5.54, 3.46, 3.27], [3.93, 2.86, 6.23], [2.45, 10.09, 3.93], [1.07, 0.97, 6.39], [2.92, 6.13, 4.68], [1.09, 7.05, 2.96], [9.32, 1.32, 8.55], [0.59, 9.99, 8.82], [9.2, 7.15, 2.24], [3.12, 7.21, 0.79], [10.72, 1.09, 3.79], [6.77, 3.37, 5.78], [10.39, 7.09, 7.5], [2.72, 7.77, 8.61], [4.07, 10.09, 10.14], [1.37, 2.04, 8.93], [3.03, 2.19, 3.4], [8.49, 9.08, 9.33], [8.61, 4.02, 3.13], [5.02, 5.32, 9.78], [7.17, 0.57, 10.28], [1.52, 8.49, 5.87], [7.99, 6.59, 10.18], [7.86, 8.34, 6.5], [2.37, 4.97, 9.29], [6.34, 5.7, 1.7], [10.57, 1.96, 1.09], [5.21, 0.55, 4.62], [9.55, 3.34, 5.93], [7.26, 0.38, 6.74], [9.8, 9.43, 4.77], [5.25, 2.97, 0.65], [4.66, 0.17, 1.93], [1.4, 4.11, 6.56], [6.67, 2.97, 8.53], [5.51, 8.06, 8.47], [10.05, 9.71, 1.39], [0.28, 4.95, 1.04]], "Zn": [[0.22, 7.95, 1.55], [5.41, 10.38, 6.24], [3.17, 4.63, 5.82], [9.12, 9.01, 2.99], [7.96, 9.96, 5.35], [0.55, 0.28, 2.12], [8.64, 7.47, 8.23], [1.9, 6.73, 10.16], [3.28, 8.62, 4.99], [9.59, 7.77, 5.75], [7.85, 10.62, 8.49], [3.89, 6.23, 8.43], [9.37, 2.18, 2.99], [9.92, 5.14, 6.88], [10.21, 9.31, 10.22], [7.53, 7.14, 1.34], [1.04, 8.38, 7.75], [7.85, 4.66, 4.84], [5.35, 5.4, 3.48], [5.36, 2.4, 4.85], [1.12, 6.77, 5.07], [6.7, 8.46, 9.9], [4.71, 6.06, 0.74], [5.4, 3.69, 7.22], [0.8, 10.25, 5.01], [3.77, 3.77, 10.1], [5.96, 8.18, 3.82], [5.71, 1.74, 9.88], [3.15, 1.46, 7.3]]}}, "density": {"method": "The volume that VASP's r²SCAN+rVV10 gave after the learned potential's quench.", "known_error": "It was 4% from the measured density (root mean square) in 45 oxide glasses and dense films.", "g_per_cm3": 6.0}, "thermal_conductivity": {"method": "Calculated by the harmonic theory of Allen and Feldman, in r²SCAN+rVV10 without spin, by our plane-wave PAW DFT code. That relaxed the cell's atoms again at its volume, to 0.003 eV/Å, and found its force constants by perturbation theory, at 500 eV and Γ. They were interpolated to 4×4×4 wavevectors, with the long-ranged forces of the Born charges. A mode's diffusivity sums its couplings to the others by the heat flux, and we gave that sum's delta function a Gaussian's standard deviation of 0.93 meV, which is four spacings of the lower half of the modes. The modes have Bose–Einstein statistics, and the structure is frozen at every temperature. Anharmonicity, the long free paths of sound waves, any electrons' heat and a film's interfaces are left out.", "known_error": "It usually reads low, and it failed its check on films. For about 55 bulk oxide glasses at room temperature, it gave a median 0.8 of the measured value, and 0.65 to 1.1 for eight in ten. About a quarter of those were measured as diffusivities, which we multiplied by our own heat capacities. For 19 oxide and nitride films the median was 0.8 too, but that range was 0.5 to 1.6, and it predicted the changes between one laboratory's films no better than assuming none. In–Zn and In–Ga–Zn oxides read 0.45 to 0.75, and no oxide of Hf or Zr could be checked. Other temperatures are nearly unchecked, and the cold values can be much lower still, as Si₃N₄'s was at 100 K.", "at_300_k_w_per_m_k": 0.79, "along_x_y_and_z_at_300_k_w_per_m_k": [0.778, 0.8, 0.791], "by_temperature_w_per_m_k": {"100 K": 0.473, "150 K": 0.604, "200 K": 0.691, "250 K": 0.75, "300 K": 0.79, "400 K": 0.838, "500 K": 0.863, "600 K": 0.879}}, "dielectric_response": {"method": "Perturbation theory in r²SCAN+rVV10 by our DFT code, on a shifted 2×2×2 mesh, with the ions' part from the harmonic modes at Γ. One soft mode can dominate that part in a cell.", "known_error": "These weren't themselves checked against measurements. In 356 oxide cells both constants were a median 2% above those of a method in VASP, whose static constant erred by about 25% against measured oxides. That one was 1.6 to 1.8 times too high for five of nine films with much La or Zr, and only 0.4 to 0.6 of the four highest measured constants, those of Nb₂O₅, SrTa₂O₆, LaLuO₃ and a bismuth borate.", "electronic_dielectric_constant": 4.34, "static_dielectric_constant": 15.7, "mean_born_charges_e": {"Ga": 2.87, "In": 3.22, "O": -2.09, "Zn": 2.12}}, "run_times": ["r²SCAN+rVV10 relaxation, perturbation theory with a field and Allen–Feldman sums in our DFT code (103 atoms): 693 s on 16 vCPUs (AMD EPYC)."]}